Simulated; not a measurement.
{"formula": "MgGa6Al5", "space_group": "C2/m", "property": "relaxed structure and formation energy", "method": {"name": "r²SCAN", "program": "dft", "known_error": "On alloys and other crystals with few anions or none in our tests, it missed measured formation enthalpies by 0.05 eV per atom and volumes by 1.5% on average. Its competing phases and elements may have used any of our builds. Put on one zero, their energies agreed within 0.13 meV per atom in nine of ten, but about one magnetic run in fifty ended in another state."}, "notes": ["A learned potential took the relaxation's first steps, and DFT finished it. No distortion of lower symmetry was looked for, except any that an order of spins or orbitals brings, so the crystal may be unstable against one.", "The hull is built from a list of measured and predicted phases of these elements, in the same method. Most of those were relaxed by a learned potential and then loosely by DFT, which in a few left the potential's cell as it was.", "The states at the Fermi level are averaged over about 0.1 eV.", "A label such as Ga1 counts that element's sites, in the structure's order.", "The formation energy is relative to hcp Mg, α-Ga and fcc Al.", "Our list of phases has no other structure of this formula, so none was compared."], "structure": {"cell": {"a": 9.382, "b": 8.722, "c": 5.038, "beta": 99.82}, "sites": [["Mg", "2a", 0, 0, 0], ["Ga", "4i", 0.2498, 0, 0.745], ["Ga", "8j", 0.2506, 0.1683, 0.2519], ["Al", "2d", 0, 0.5, 0.5], ["Al", "4g", 0, 0.3381, 0], ["Al", "4h", 0, 0.1718, 0.5]], "relaxed_in": "r²SCAN", "before_relaxation": {"source": "a calculated one from the Alexandria database", "space_group": "C2/m", "cell": {"a": 9.206, "b": 9.439, "c": 5.003, "beta": 100.41}, "sites": [["Mg", "2a", 0, 0, 0], ["Ga", "4i", 0.2456, 0, 0.7374], ["Ga", "8j", 0.2489, 0.1696, 0.2489], ["Al", "2d", 0, 0.5, 0.5], ["Al", "4g", 0, 0.3413, 0], ["Al", "4h", 0, 0.1809, 0.5]]}}, "values": {"formation_energy_eV_per_atom": 0.065, "energy_above_hull_meV_per_atom": 105, "cohesive_energy_eV_per_atom": 2.99, "band_gap_eV": 0.0, "states_at_fermi_level_per_eV_per_atom": 0.36, "unenhanced_sommerfeld_coefficient_mJ_per_K2_per_mol_of_atoms": 0.84, "density_g_per_cm3": 4.72, "volume_Å3_per_atom": 16.93, "magnetic_order": "none", "dimensions_of_bonding": 3, "is_polar": false, "nearest_neighbours_Å": {"Al–Al": 2.82, "Ga–Al": 2.83, "Mg–Ga": 2.86}, "neighbours": {"Mg": "6 Ga (2 at 2.86 and 4 at 2.88 Å) and 6 Al (4 at 2.93 and 2 at 2.95 Å) [cuboctahedron]", "Ga1": "5 Al (1 at 2.83, 2 at 2.85 and 2 at 2.88 Å), 1 Mg at 2.86 Å and 6 Ga (4 at 2.89 and 2 at 2.94 Å) [cuboctahedron]", "Ga2": "5 Al at 2.83 to 2.88 Å, 1 Mg at 2.88 Å and 6 Ga at 2.88 to 2.94 Å [cuboctahedron]", "Al1": "6 Ga (2 at 2.83 and 4 at 2.86 Å) and 6 Al (2 at 2.86 and 4 at 2.89 Å) [cuboctahedron]", "Al2": "5 Al (1 at 2.82, 2 at 2.89 and 2 at 2.91 Å), 6 Ga (4 at 2.85 and 2 at 2.88 Å) and 1 Mg at 2.95 Å [cuboctahedron]", "Al3": "6 Ga (2 at 2.83, 2 at 2.85 and 2 at 2.88 Å), 4 Al (1 at 2.86, 2 at 2.91 and 1 at 3.00 Å) and 2 Mg at 2.93 Å [cuboctahedron]"}, "lowest_mixture_of_other_formulas": [{"formula": "Al", "share_of_atoms": 0.417}, {"formula": "Mg2Ga5", "space_group": "I4/mmm", "share_of_atoms": 0.292, "formation_energy_eV_per_atom": -0.137, "structure_is_from": "the Materials Project"}, {"formula": "Ga", "share_of_atoms": 0.292}], "energy_above_that_mixture_meV_per_atom": 105}, "notes_on_the_results": {"notes": ["No moments survive from a start with parallel spins."]}, "run_times": {"relaxation_and_ground_state": ["The learned potential PET-MAD, first guess at the structure, which DFT may not use (12 atoms): 24 s on 4 vCPUs (Intel Xeon).", "r²SCAN single point, 2 runs (12 atoms): 10 s (48 k-points, spin-polarised) and 12 s (180 k-points, light settings) on 4 vCPUs (AMD EPYC).", "r²SCAN single point, 2 runs (12 atoms): 8 s (180 k-points, spin-polarised, light settings) and 12 s (500 k-points) on 16 vCPUs (AMD EPYC).", "r²SCAN relaxation, 2 runs (12 atoms): 23 s (196 k-points, 16 steps) and 23 s (500 k-points, 8 steps) on 16 vCPUs (AMD EPYC).", "r²SCAN single point with band energies (12 atoms, 252 k-points, bands at 326 k-points): 12 s on 16 vCPUs (AMD EPYC).", "Together these used 24 vCPU-minutes."]}}